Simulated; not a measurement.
{"formula": "K3HfS3", "space_group": "C2/m", "property": "effective masses", "method": {"name": "r²SCAN+rVV10 without spin–orbit coupling or phonons, as the bare bands' conductivity masses, averaged over each edge's carriers at 300 K", "program": "The DFT code and BoltzTraP2 26.3.1", "known_error": "In our tests against HSE06 with spin–orbit coupling, r²SCAN's mean masses were 8% off for the electrons of 12 semiconductors and 13% off for the holes of nine, which were mostly too light."}, "notes": ["A carrier's mass is the harmonic mean over directions.", "The distance to the next band is the least at one k-point, among the states within 0.1 eV of the edge.", "Values are capped at 50 mₑ. A heavier mass is only rough, and the interpolation's noise can make it far too light.", "Coordinates of k are in the reciprocal axes of the conventional cell."], "caution": "The crystal's structure or ground state is in some doubt; see the notes after the results.", "structure": {"cell": {"a": 8.639, "b": 12.892, "c": 7.609, "beta": 101.01}, "sites": [["K", "4g", 0, 0.1716, 0], ["K", "4h", 0, 0.2638, 0.5], ["K", "4i", 0.3888, 0, 0.1508], ["Hf", "4i", 0.1742, 0, 0.64], ["S", "4i", 0.097, 0, 0.3078], ["S", "8j", 0.2004, 0.3487, 0.2202]], "relaxed_in": "r²SCAN+rVV10", "starting_structure": "a calculated one from the Alexandria database"}, "values": {"electron_mass_mₑ": 1.4, "electron_masses_by_direction_mₑ": {"at 14° from [10−1]": 1.0, "along b": 1.3, "at 7° from [101]": 2.7}, "electron_density_of_states_mass_mₑ": 1.6, "effective_density_of_conduction_states_at_300_K_per_cm3": 4.9e+19, "conduction_bottom_at": "Γ", "distance_to_the_next_conduction_band_eV": 0.27, "hole_mass_mₑ": 0.9, "hole_masses_by_direction_mₑ": {"at 3° from a": 0.4, "at 3° from the normal to the ab plane": 1.2, "along b": "over 50"}, "hole_density_of_states_mass_mₑ": 2.6, "effective_density_of_valence_states_at_300_K_per_cm3": 1.1e+20, "valence_top_at": "zone-boundary point k = (0.5, 0.5, 0)", "distance_to_the_next_valence_band_eV": "over 3"}, "ground_state": {"method": "r²SCAN+rVV10", "program": "dft", "energy_above_hull_meV_per_atom": 62, "magnetic_order": "none"}, "notes_on_the_results": {"notes": ["Holes, whose edge lies at the zone-boundary point k = (0.5, 0.5, 0): 0.40 mₑ at 3° from a, 1.18 at 3° from the normal to the ab plane and 72 along b, with a harmonic mean of 0.90. Their density-of-states mass, with all bands and valleys, is 2.61 mₑ. At the edge's own wavevector, the next band lies 3.34 eV lower. Among the states within 0.1 eV of the edge, that vertical distance falls to about 3.21 eV.", "The remaining notes are on the crystal's structure and ground state.", "At its size, the gap in r²SCAN+rVV10 is typically 20 to 40% too narrow, by our tests, and can be under half the real one."]}, "run_times": {"this_property": ["r²SCAN+rVV10 single point with band energies, 7 runs (14 atoms, 60 k-points): from 7 s (bands at 46 k-points) to 56 s (bands at 320 k-points) on 16 vCPUs, summing to 3.1 min.", "BoltzTraP2, band interpolation and Boltzmann transport (14 atoms, 4 bands, 722 irreducible k-points): 21 s on 4 vCPUs (AMD EPYC).", "Together these used 51 vCPU-minutes."]}}